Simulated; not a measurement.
{"material": "amorphous Ge₁₇Si₁₄Sb₅Te₆₄", "family": "selector and phase-change alloys", "design": {"base": "Te", "second": "Sb", "second_percent": 5, "third": "Ge", "third_percent": 17, "fourth": "Si", "fourth_percent": 14}, "nominal_atomic_percent": {"Ge": 17.0, "Sb": 5.0, "Si": 14.0, "Te": 64.0}, "method": "One cell of this glass, which learned potentials quenched from the melt and DFT then relaxed. One cell's values scatter about the glass's. The melts were cooled under a load, which was chosen to bring six trial glasses near their measured densities. So fast a quench leaves more disorder than a real glass has, and the composition may really crystallise or unmix. VASP then calculated the cells in r²SCAN+rVV10 at one k-point, without spin. A cell counts as relaxed if no force is over 0.15 eV/Å. A learned potential proposes how the ions follow a strain or a field, and directions in which it slides are pinned. That can leave one cell's modulus a fifth too high. The moduli are Voigt's averages, an upper bound. Neighbours are counted within 0.4 Å of the sum of their covalent radii but not across four-membered rings, and their means are over the atoms. The mean bond length averages each kind of bond's median. The formation energy is from the elements' crystals and molecules, whose runs had their own cutoff and k-meshes, with no correction. The electrons' responses are plain r²SCAN's. The spectrum is of independent electrons on a finer mesh, with the empty bands raised by HSE06's shift. Tauc's line is fitted where α is 100,000 to 400,000 per cm. The index is at 1550 nm, from that spectrum alone. The index leaves out the defects' absorption, below the Tauc gap or under 0.25 eV in r²SCAN. A nearly gapless cell's index can be a fifth from the others'.", "check_against_measurements": {"summary": "Against measurements on chalcogenide films and glasses, this method's mean error, and its root-mean-square error in a change, were: density 3% low and 4% (32 cases, and 1 with no value); Young's modulus 14% low and 20% (32 cases); index 7% high and 11% (18 cases); dielectric constant κ 4% high and 24% (8 cases, and 2 with no value); Tauc gap 22% low and 29% (27 cases). Over amorphous materials of all sorts, they were 1% high and 2% for 50 bond lengths, and 1% high and 13% for 53 coordination numbers. Between like materials the Tauc gap did no better than predicting no change. There were too few cases to judge dielectric constant κ. No formation energy or thermal conductivity was compared.", "properties": {"density": {"bar": "met", "least_change_taken_as_resolved": "10%"}, "Young's modulus": {"bar": "missed, with an error in a change of 20%, against a bar of 13% and 44% for predicting no change", "least_change_taken_as_resolved": "22%"}, "refractive index": {"bar": "missed, with an error in a change of 11%, against a bar of 3.5% and 22% for predicting no change", "least_change_taken_as_resolved": "13%"}, "mean bond length": {"bar": "missed, with an error in a change of 2.7% among films, against a bar of 2% and 22% for predicting no change", "least_change_taken_as_resolved": "4%"}, "mean coordination number": {"bar": "missed, with an error in a change of 13% (15% among films), against a bar of 10% and 69% for predicting no change", "least_change_taken_as_resolved": "17%"}}, "failed": {"Tauc gap, between like materials": "an error in a change of 29%, against a bar of 9% and 24% for predicting no change"}}, "atoms_in_the_cell": {"Ge": 17, "Sb": 6, "Si": 14, "Te": 65}, "density_g_per_cm3": 5.095, "youngs_modulus_gpa": 18.128, "mean_coordination": 2.667, "mean_bond_length_angstrom": 2.652, "formation_energy_ev_per_atom": 0.03, "static_dielectric_constant": 18.916, "refractive_index": 3.855, "tauc_gap_ev": 0.808, "bulk_modulus_gpa": 16.801, "shear_modulus_gpa": 6.866, "electronic_dielectric_constant": 12.042, "hse06_gap_between_levels_at_gamma_ev": 0.77, "failures": [], "structure_from_the_learned_potential": {"cubic_cell_side_angstrom": 15.06, "positions_angstrom": {"Ge": [[6.098, 8.303, 10.775], [2.95, 6.358, 12.922], [7.1, 6.676, 7.693], [12.298, 4.069, 14.681], [7.207, 5.436, 4.203], [12.839, 0.643, 12.292], [10.872, 1.59, 11.174], [8.059, 12.32, 1.597], [11.372, 6.689, 8.283], [13.714, 3.733, 4.498], [2.733, 9.533, 10.015], [9.468, 8.214, 4.896], [5.636, 8.389, 4.522], [2.851, 1.17, 14.799], [5.232, 13.018, 10.522], [9.131, 6.13, 14.315], [4.207, 4.494, 1.405]], "Sb": [[10.802, 9.567, 11.348], [8.819, 2.837, 12.422], [3.947, 1.907, 10.875], [14.69, 2.594, 10.212], [0.135, 9.251, 13.187], [14.893, 14.211, 4.355]], "Si": [[13.459, 9.572, 6.22], [9.894, 14.611, 4.518], [14.617, 7.19, 1.591], [13.103, 12.096, 12.61], [14.183, 7.461, 5.483], [1.566, 6.537, 2.639], [4.967, 1.101, 7.316], [4.153, 13.826, 4.386], [4.276, 13.47, 2.031], [7.891, 0.909, 9.574], [8.378, 3.647, 1.046], [3.21, 5.846, 9.549], [11.27, 12.004, 3.93], [6.709, 11.285, 12.977]], "Te": [[6.378, 8.779, 13.681], [0.542, 11.984, 12.684], [13.761, 5.724, 7.233], [12.52, 7.469, 10.62], [12.821, 6.923, 3.393], [10.759, 5.048, 12.555], [9.738, 10.514, 2.604], [5.037, 5.523, 11.295], [2.369, 0.141, 12.46], [0.29, 9.539, 1.011], [10.154, 5.417, 1.558], [9.887, 14.544, 10.046], [13.457, 14.595, 6.713], [10.044, 1.683, 5.813], [7.408, 7.555, 2.664], [7.324, 11.177, 10.549], [12.028, 3.182, 9.436], [12.24, 11.838, 10.28], [3.072, 0.246, 8.732], [7.189, 3.054, 3.149], [6.463, 0.678, 11.671], [3.202, 11.868, 9.17], [14.74, 3.175, 1.943], [0.038, 1.642, 5.85], [3.558, 7.165, 1.28], [6.803, 4.884, 14.51], [13.864, 6.299, 14.44], [1.973, 4.078, 3.249], [5.626, 11.367, 1.552], [1.57, 7.75, 4.877], [15.002, 10.897, 7.676], [0.963, 0.272, 1.37], [8.707, 12.42, 14.075], [10.168, 12.654, 6.109], [0.237, 8.817, 9.6], [2.672, 4.071, 7.886], [5.757, 12.19, 5.459], [11.317, 2.835, 3.644], [13.568, 10.97, 4.075], [3.197, 9.087, 12.595], [4.582, 12.524, 13.105], [11.715, 14.231, 2.817], [4.036, 7.936, 8.37], [7.788, 14.514, 3.071], [12.252, 13.958, 14.081], [7.02, 14.722, 7.573], [2.094, 13.03, 5.625], [9.331, 1.62, 15.014], [4.427, 1.241, 4.861], [14.312, 2.64, 13.096], [14.214, 14.822, 10.268], [9.098, 8.71, 14.254], [1.103, 6.007, 10.918], [5.132, 0.475, 0.831], [2.061, 12.743, 1.151], [5.534, 3.457, 8.106], [8.449, 3.297, 9.149], [7.372, 9.122, 6.434], [2.781, 3.714, 14.315], [4.845, 5.948, 5.206], [3.782, 10.286, 4.846], [12.311, 10.002, 13.803], [8.478, 7.31, 9.947], [11.142, 9.24, 7.191], [9.131, 5.602, 6.025]]}}, "structure_relaxed_by_dft": {"cubic_cell_side_angstrom": 15.142, "positions_angstrom": {"Ge": [[6.081, 8.269, 10.869], [2.984, 6.404, 13.009], [7.015, 6.671, 7.757], [12.44, 4.016, 14.842], [7.232, 5.481, 4.142], [13.029, 0.654, 12.341], [11.04, 1.541, 11.196], [8.139, 12.337, 1.541], [11.25, 6.753, 8.427], [13.799, 3.779, 4.545], [2.666, 9.627, 10.059], [9.439, 8.278, 4.979], [5.652, 8.414, 4.573], [3.015, 1.154, 14.94], [5.226, 13.049, 10.404], [9.284, 6.133, 14.37], [4.256, 4.64, 1.598]], "Sb": [[10.852, 9.777, 11.37], [8.988, 2.801, 12.486], [4.014, 1.924, 10.905], [14.874, 2.676, 10.271], [0.112, 9.29, 13.319], [14.941, 14.584, 4.439]], "Si": [[13.396, 9.574, 6.257], [9.901, 14.681, 4.551], [14.649, 7.204, 1.636], [13.242, 12.227, 12.698], [14.107, 7.472, 5.509], [1.513, 6.592, 2.713], [5.032, 1.154, 7.289], [4.106, 13.884, 4.411], [4.386, 13.498, 2.07], [7.972, 0.933, 9.595], [8.484, 3.595, 1.003], [3.212, 5.921, 9.606], [11.285, 12.049, 3.961], [6.753, 11.308, 12.957]], "Te": [[6.437, 8.801, 13.811], [0.593, 12.031, 12.902], [13.575, 5.741, 7.227], [12.455, 7.596, 10.705], [12.828, 6.923, 3.386], [10.947, 4.945, 12.653], [9.82, 10.536, 2.572], [5.036, 5.488, 11.327], [2.399, 0.214, 12.575], [0.204, 9.57, 1.041], [10.24, 5.375, 1.555], [9.94, 14.587, 10.096], [13.513, 14.749, 6.847], [10.025, 1.767, 5.728], [7.346, 7.654, 2.636], [7.321, 11.147, 10.51], [12.195, 3.141, 9.43], [12.456, 12.021, 10.345], [3.192, 0.221, 8.739], [7.247, 3.06, 3.105], [6.499, 0.651, 11.649], [2.95, 12.002, 9.258], [14.909, 3.158, 2.009], [0.001, 1.761, 6.139], [3.451, 7.278, 1.31], [6.971, 4.889, 14.486], [13.895, 6.321, 14.567], [2.005, 4.148, 3.357], [5.722, 11.366, 1.6], [1.424, 7.81, 4.949], [15.038, 10.843, 7.646], [1.121, 0.234, 1.42], [8.754, 12.454, 14.079], [10.221, 12.717, 6.155], [0.212, 8.833, 9.631], [2.727, 4.191, 7.871], [5.594, 12.252, 5.653], [11.491, 2.731, 3.614], [13.568, 11.025, 4.178], [3.176, 9.145, 12.624], [4.666, 12.603, 13.057], [11.725, 14.306, 2.85], [4.125, 8.037, 8.474], [7.83, 14.511, 3.063], [12.367, 14.107, 14.155], [7.148, 14.925, 7.507], [1.981, 13.19, 5.605], [9.537, 1.578, 15.099], [4.496, 1.225, 4.83], [14.453, 2.687, 13.16], [14.502, 14.96, 10.357], [9.154, 8.718, 14.272], [1.12, 6.044, 11.026], [5.301, 0.404, 0.858], [2.21, 12.799, 1.068], [5.571, 3.515, 8.147], [8.513, 3.336, 9.228], [7.323, 9.157, 6.518], [3.009, 3.71, 14.514], [4.857, 5.961, 5.187], [3.782, 10.28, 4.799], [12.323, 10.169, 13.84], [8.451, 7.247, 9.962], [11.062, 9.254, 7.235], [9.105, 5.648, 6.012]]}}, "run_times": ["melt and quench on a learned NEP in LAMMPS, and an anneal on PET-MAD-S 1.6, 6 runs (98 to 102 atoms): 632 to 707 s each on 4 vCPUs (Intel Xeon).", "r²SCAN+rVV10 relaxation in VASP, 6 runs (98 to 102 atoms): 460 to 1,828 s each on 16 vCPUs (AMD EPYC, Intel Xeon).", "r²SCAN response to a field in VASP, with no result: 81 s on 16 vCPUs (Intel Xeon).", "r²SCAN+rVV10 elastic constants in VASP, 6 runs (98 to 102 atoms): 1,079 to 1,753 s each on 16 vCPUs (AMD EPYC, Intel Xeon).", "HSE06 levels in VASP, 4 runs (98 to 102 atoms): 201 to 424 s each on 16 vCPUs (AMD EPYC, Intel Xeon).", "r²SCAN optical spectrum in VASP, 4 runs (98 to 102 atoms): 471 to 781 s each on 16 vCPUs (AMD EPYC, Intel Xeon).", "r²SCAN response to a field in VASP, 3 runs (98 to 102 atoms): 2,930 to 3,019 s each on 16 vCPUs (AMD EPYC).", "r²SCAN+rVV10 force constants in VASP, 3 runs (98 to 102 atoms): 576 to 767 s each on 16 vCPUs (AMD EPYC)."]}